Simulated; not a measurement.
{"formula": "RhPBr2", "space_group": "P3m1", "property": "effective masses", "method": {"name": "r²SCAN+rVV10 without spin–orbit coupling or phonons, as the bare bands' conductivity masses, averaged over each edge's carriers at 300 K", "program": "The DFT code and BoltzTraP2 26.3.1", "known_error": "We have no test on the edges of a gap that may lie between d levels, whose masses depend strongly on the functional."}, "notes": ["A carrier's mass is the harmonic mean over directions.", "The distance to the next band is the least at one k-point, among the states within 0.1 eV of the edge.", "Spin–orbit coupling splits a degenerate valence top, and can make the holes' density-of-states mass lighter.", "The remaining notes are on the crystal's structure and ground state.", "In our tests on compounds of Rh, Ir, Pd, Pt or Au with oxygen or a halogen, the gap in r²SCAN+rVV10 was typically 30 to 50% narrower than HSE06's, which may itself be too wide."], "values": {"electron_mass_mₑ": 0.52, "electron_masses_by_direction_mₑ": {"in the ab plane": 0.46, "along c": 0.7}, "electron_density_of_states_mass_mₑ": 0.79, "effective_density_of_conduction_states_at_300_K_per_cm3": 1.8e+19, "conduction_bottom_at": "H", "distance_to_the_next_conduction_band_eV": 1.16, "hole_mass_mₑ": 1.6, "hole_masses_by_direction_mₑ": {"in the ab plane": 1.4, "along c": 2.5}, "hole_density_of_states_mass_mₑ": 5.9, "effective_density_of_valence_states_at_300_K_per_cm3": 3.6e+20, "valence_top_at": "A", "distance_to_the_next_valence_band_eV": 0.0}, "structure": {"cell": {"a": 3.552, "c": 8.013}, "sites": [["Rh", "1a", 0, 0, 0], ["P", "1b", "1/3", "2/3", 0.127], ["Br", "1b", "1/3", "2/3", 0.3997], ["Br", "1c", "2/3", "1/3", 0.7862]], "relaxed_in": "r²SCAN+rVV10", "starting_structure": "a calculated one from the Alexandria database"}, "ground_state": {"method": "r²SCAN+rVV10", "program": "dft", "energy_above_hull_meV_per_atom": 0, "magnetic_order": "none"}, "notes_on_the_results": {"notes": ["Two bands meet at the valence top, to within 5 meV."]}, "run_times": {"this_property": ["r²SCAN+rVV10 single point with band energies, 6 runs (4 atoms, 144 k-points): from 6 s (bands at 69 k-points) to 13 s (bands at 320 k-points) on 4 vCPUs (Intel Xeon), summing to 65 s.", "BoltzTraP2, band interpolation and Boltzmann transport (4 atoms, 3 bands, 707 irreducible k-points): 49 s on 4 vCPUs (AMD EPYC).", "Together these used 7.6 vCPU-minutes."]}}